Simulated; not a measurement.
{"formula": "LiBH4", "space_group": "Pnma", "property": "relaxed structure and ground state", "method": {"name": "RPBE", "program": "dft", "in_general": "The crystal is relaxed with density functional theory in a plane-wave PAW code, using RPBE, a GGA functional, with spin. DFT starts from a learned potential's guess (PET-MAD or PET-OMat) where that lies near the starting structure, and from the starting structure too where the guess goes far. A few collinear magnetic orders are tried wherever a moment survives, and the relaxation keeps the starting symmetry unless such an order lowers it. All this is at 0 K, for perfectly ordered crystals, without zero-point energy, spin–orbit coupling, a Hubbard U or long-range dispersion forces."}, "structure": {"cell": {"a": 8.662, "b": 4.493, "c": 6.051}, "sites": [["Li", "4c", 0.1449, 0.25, 0.0866], ["B", "4c", 0.3601, 0.25, 0.358], ["H", "4c", 0.4625, 0.25, 0.2183], ["H", "4c", 0.4114, 0.25, 0.5474], ["H", "8d", 0.2791, 0.0277, 0.3328]], "relaxed_in": "RPBE", "starting_structure": "a calculated one from the Materials Project", "before_relaxation": {"space_group": "Pnma", "cell": {"a": 6.951, "b": 4.338, "c": 6.62}, "sites": [["Li", "4c", 0.1598, 0.25, 0.1091], ["B", "4c", 0.3035, 0.25, 0.4283], ["H", "4c", 0.3998, 0.25, 0.2741], ["H", "4c", 0.4082, 0.25, 0.5756], ["H", "8d", 0.199, 0.0253, 0.4274]]}}, "values": {"volume_Å3_per_atom": 9.81, "density_g_per_cm3": 0.61, "formation_energy_eV_per_atom": -0.305, "band_gap_eV": 6.75, "least_direct_gap_eV": 6.75, "magnetic_order": "none"}, "notes_on_the_results": {"notes": ["Relaxed LiBH₄: space group Pnma, 24 atoms in the primitive cell, 9.81 Å³ per atom, 0.61 g/cm³", "Neighbours: Li has 8 H at 1.97 to 2.31 Å. B has 4 H at 1.23 Å. H1 has 1 B at 1.23 Å and 1 Li at 1.97 Å. H2 has 1 B at 1.23 Å and 3 Li (1 at 2.18 and 2 at 2.31 Å). H3 has 1 B at 1.23 Å and 2 Li at 2.09 and 2.14 Å. The shortest Li–B distance is 2.48 Å and Li–Li 3.53 Å.", "DFT ends in this structure from a learned potential's guess, which lay near the starting structure.", "Formation energy: −0.305 eV per atom, from bcc Li (space group Im-3m), α-rhombohedral B (space group R-3m) and H₂ molecules.", "Magnetism: no moments survive from a start with parallel spins.", "Band gap (RPBE): 6.75 eV, direct, at Γ."]}, "run_times": {"this_calculation": ["RPBE single point (24 atoms, 48 k-points, spin-polarised): 6 s on 4 vCPUs (AMD EPYC).", "RPBE relaxation, 2 runs (24 atoms): 5 s (54 k-points, 2 steps) and 14 s (48 k-points, 16 steps) on 4 vCPUs (AMD EPYC).", "RPBE relaxation (24 atoms, 168 k-points, 2 steps): 4 s on 16 vCPUs (AMD EPYC).", "RPBE single point with band energies (24 atoms, 54 k-points, bands at 72 k-points): 4 s on 16 vCPUs (AMD EPYC).", "RPBE single point with band energies (24 atoms, 54 k-points, bands at 14 k-points): 4 s on 4 vCPUs (AMD EPYC).", "Together these used 4.1 vCPU-minutes."]}}